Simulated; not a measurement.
{"formula": "NiAl2Si2", "space_group": "Immm", "property": "optical response and colour of a metal", "method": {"name": "r²SCAN", "program": "dft", "known_error": "In our tests on 21 metals, its reflectance near 633 nm missed the measured one by 4 percentage points in the median, but by 19 to 28 in copper, TiN and AuAl₂, and in an earlier test by 38 in VN."}, "notes": ["The spectrum is that of independent particles, without local fields or spin–orbit coupling. The free electrons' damping isn't calculated, but taken as 0.1 eV. The transitions between bands are smeared by 0.1 eV, and their lifetimes, which would smooth peaks and dips, are left out.", "A reflectance is a flat surface's at normal incidence, and the colour is that of its mirror reflection in daylight. They and ε are means over polarisations. The film is free-standing and has that mean ε, and the sunlight is AM1.5G. The sphere is far smaller than the wavelength, and a value for a range is a mean over photon energy. The dip is the lowest clear local minimum from 390 to 750 nm, and its place is only rough.", "The lowest plasmon is taken as the first energy at which ε₁ rises through zero with an ε₂ under 2, or under 5 if that zero is sharp. The strongest peak of energy loss can lie far higher. Over 8 eV ε₁ often grazes zero, so the plasmon can be many eV wide, and another zero could have counted. Its energy hasn't been tested against measurement."], "values": {"unscreened_plasma_energy_of_free_electrons_eV": 6.6, "least_unscreened_plasma_energy_over_polarisations_eV": 4.92, "polarisation_of_plasmon_and_onset": "along b", "lowest_plasmon_eV": 17.76, "interband_onset_eV": null, "reflectance_percent": {"450 nm": 56, "550 nm": 53, "633 nm": 52, "650 nm": 52}, "permittivity_at_633_nm": {"ε1": 4.8, "ε2": 21}, "dip_in_reflectance": {"wavelength_nm": 700, "reflectance_percent": 51}, "interband_ε2": {"0.5 eV": 19, "0.75 eV": 21, "1 eV": 17, "1.25 eV": 13, "1.5 eV": 12, "2 eV": 20, "3 eV": 22, "5 eV": 10}, "colour_CIELAB": {"L*": 78, "a*": 0, "b*": -2, "C*": 2}, "sunlight_absorbed_by_an_opaque_piece_percent": 39, "daylight_through_a_10_nm_film_percent": 21, "width_of_hyperbolic_range_eV": 0.0, "absorption_of_a_small_sphere_in_water_um2_per_um3": {"400 to 700 nm": 12, "700 to 1350 nm": 6.2}, "mean_interband_ε2_from_800_to_2500_nm": 17}, "structure": {"cell": {"a": 3.763, "b": 3.849, "c": 10.621}, "sites": [["Ni", "2a", 0, 0, 0], ["Al", "4j", 0.5, 0, 0.3579], ["Si", "4j", 0.5, 0, 0.122]], "relaxed_in": "r²SCAN", "starting_structure": "a calculated one from the Alexandria database"}, "ground_state": {"method": "r²SCAN", "program": "dft", "energy_above_hull_meV_per_atom": 98, "magnetic_order": "none"}, "notes_on_the_results": {"notes": ["The free electrons' plasma energy is 6.60 eV (7.0 along a, 7.6 along b and 4.9 along c). The plasmon is given for light polarised along b, where the crystal conducts best. That polarisation's ε₁ first rises through zero at 1.93 eV, but with an ε₂ of 15 that is too damped to count as a plasmon. The lowest zero that is sharp, or has little loss, is the plasmon at 17.76 eV.", "Up to 8 eV, the mean ε₂ of the transitions between bands has local peaks of 23 at 0.6 eV and 23 at 2.6 eV. For light polarised along b, the ε₂ of the transitions between bands is already over 1 at 0.3 eV, the lowest energy that is looked at, so no onset is given. A clear window, in which it stays under 1 just above the plasmon, is looked for only where the plasmon lies under 5 eV.", "At 633 nm, depending on the polarisation, it reflects 56% along a, 49% along b and 51% along c, a contrast of 7 points.", "The absorption of a small sphere of it in water has no strong, clear peak between 0.5 and 5 eV, but rises to 48 μm² per μm³ by 5 eV. The sphere's plasmon needs ε₁ near −3.5 and a small ε₂.", "From 2.03 eV to 3.13 eV, ε₁ is negative for one polarisation and positive for another, and that is the widest of several such stretches. But to count as hyperbolic it has to be larger in size than ε₂ in both, and no such range is 0.05 eV wide. Within that stretch it comes nearest at 2.74 eV, where ε is −0.42 + 18i along a, −4.0 + 19i along b and 6.7 + 31i along c."]}, "run_times": {"this_property": ["r²SCAN single point with independent-particle optics (5 atoms, 768 k-points, 384-point k-mesh for the optics, 46 bands, k·p interpolation between the k-points): 52 s on 4 vCPUs (Intel Xeon)."]}}